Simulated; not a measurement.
{"formula": "MgSiO3", "space_group": "P2_1/c", "property": "point defect", "of": {"defect": "Si on Mg's site", "site": ["Mg", "4e", 0.2441, 0.0127, 0.4573]}, "method": {"name": "DD-RSH-CAM supercell at one k-point, with the atoms relaxed from where r²SCAN left them after a search in PBEsol, and corrected for its size, with r²SCAN's changes of energy in a larger supercell of 160 atoms", "program": "VASP 6.6.1, with our DFT code for the band gap and the permittivities, and pydefect 0.10.1 for the correction", "known_error": "This sort of defect wasn't checked systematically, but donors' levels deeper than 0.1 eV were 0.4 eV from measured ones on average, and anion vacancies' 0.2 eV; those tests had no larger supercell and no relaxation in the hybrid."}, "notes": ["Only the nearest neighbours are listed, so longer bonds may be left out. An element's sites are numbered in the order in which the structure lists them.", "In our tests on nine oxides of Zn, Cd or main-group metals, DD-RSH-CAM's gap was always wider than the measured one, by 0.7 eV on average. So this gap may be too wide, and levels may lie nearer one edge or both than is given.", "The remaining notes are on the crystal's structure and ground state.", "The gap in r²SCAN is typically 20 to 30% too narrow, by our tests."], "caution": "Some of these results are doubtful; see the notes after them.", "structure": {"cell": {"a": 9.375, "b": 8.81, "c": 5.166, "beta": 103.28}, "sites": [["Mg", "4e", 0.2441, 0.0127, 0.4573], ["Mg", "4e", 0.2489, 0.6536, 0.4652], ["Si", "4e", 0.0536, 0.1629, 0.825], ["Si", "4e", 0.4567, 0.159, 0.2527], ["O", "4e", 0.1057, 0.193, 0.1543], ["O", "4e", 0.1239, 0.6604, 0.7474], ["O", "4e", 0.1344, 0.0176, 0.7447], ["O", "4e", 0.3665, 0.6604, 0.1797], ["O", "4e", 0.3769, 0.5009, 0.6979], ["O", "4e", 0.3938, 0.2185, 0.5115]], "relaxed_in": "r²SCAN", "starting_structure": "a measured one from the Crystallography Open Database"}, "values": {"host_band_gap_eV": 9.31, "stable_charges": [2, 1, 0], "further_charges_may_be_stable": true, "transition_levels": [{"charges": "+2/+1", "above_valence_band_eV": 6.02, "below_conduction_band_eV": 3.3}, {"charges": "+1/0", "above_valence_band_eV": 6.3, "below_conduction_band_eV": 3.01}], "capture_of_a_carrier": {"charge_before": 1, "captures": "hole", "zero_phonon_line_eV": 6.02, "relaxation_energy_eV": 2.59, "mean_phonon_energy_meV": 70, "huang_rhys_factor": 36.8, "classical_barrier_to_nonradiative_capture_eV": 1.13, "emission_peak_if_radiative_eV": 3.43, "emission_width_at_300_K_eV": 1.07}}, "ground_state": {"method": "r²SCAN", "program": "our DFT code", "energy_above_hull_meV_per_atom": 0, "magnetic_order": "none"}, "notes_on_the_results": {"notes": ["Charges from +2 to 0 were calculated, in a supercell of 80 atoms whose images lie 9.6 Å apart. There, at one mean-value k-point, away from Γ, VASP relaxed 41 defect structures with PBEsol, and then, with r²SCAN, the best at each charge that the defect held. A relaxation stops, often at its first step in the second functional, once it is predicted to gain under 4 meV more in the first or 8 meV in the second, and that gain is counted. One that runs out of steps may have up to 50 meV left. The size correction (after Kumagai and Oba) uses a static permittivity of 6.0 to 7.5 by axis. Each of two sites of Mg had its own search through the charges. The numbers here are for the site Mg1, on which the defect costs least in r²SCAN, to within 0.05 eV, at a charge of 0.", "VASP then relaxed the perfect cell and three of the defect's structures in DD-RSH-CAM, on the same lattice. The perfect cell's atoms moved by up to 0.10 Å, which gained 0.49 eV, and the defect's structures were given the same moves beforehand. The valence-band top is the perfect cell's highest level, moved by r²SCAN's step from its k-point to the true top. The gap of 9.31 eV is DD-RSH-CAM's by our DFT code on r²SCAN's structure, plus the 0.14 eV by which relaxing widened it at the cell's k-point. DD-RSH-CAM's share of exact exchange falls from 100% at short range to 37% at long range, which is the inverse of the crystal's electronic permittivity, and is half way between at 0.3 Å.", "With r²SCAN, VASP also relaxed the states that are stable or nearly so in a larger supercell, of 160 atoms whose images lie 12.3 Å apart, and corrected them likewise. That changed their energies by +0.05 eV at +2, +0.07 eV at +1 and +0.05 eV at 0. DD-RSH-CAM wasn't run in that cell, and its energies at those charges are given the same changes.", "As the Fermi level rises through the gap, the defect's charge seems to go from +2 to +1, then 0. (+2/+1) lies 6.02 eV above the valence-band top and 3.30 eV below the conduction-band bottom. (+1/0) lies 6.30 eV above the valence-band top and 3.01 eV below the conduction-band bottom. No negative state was found to be stable in the gap.", "Counting from the valence-band top, the study from r²SCAN's energies, in HSE06's gap of 6.7 eV, has (+2/+1) at 3.99 eV; (+1/0) at 4.53 eV. That puts (+2/+1) 2.73 eV and (+1/0) 2.19 eV below HSE06's conduction-band bottom.", "At a charge of +2, it has 4 O at 1.62 to 1.65 Å, where Mg had 5 O at 1.98 to 2.35 Å (of which 1 O is now 3.00 Å away), and lies 0.4 Å off the site. At a charge of +1, with one unpaired electron and 55% of the atoms' spin on one Si, it has 4 O at 1.71 to 1.84 Å, where Mg had 5 O at 1.98 to 2.35 Å (of which 1 O is now 2.85 Å away). At a charge of 0, it has 3 O at 1.80 to 1.84 Å, where Mg had 5 O at 1.98 to 2.35 Å (of which 2 O are now 2.47 to 2.80 Å away).", "The defect's own relaxation in DD-RSH-CAM gained 0.15 eV at +2, 0.08 eV at +1 and 0.12 eV at 0.", "At a charge of +1 the defect can capture a hole from the valence-band top, which frees 6.02 eV. The atoms then move, by 3.3 amu^½ Å in mass-weighted distance, and give 2.59 eV to phonons, so the emission peaks at 3.43 eV. Of that relaxation, 0.54 eV is the correction for the cell's size, mostly for the ions' polarisation beyond it. The motion and its forces are only those within the cell. By the forces that set off that motion, the phonons' mean energy is 70 meV, and so the Huang–Rhys factor is 37. That makes the band 1.01 eV wide at half its height in the cold, and 1.07 eV at 300 K. The two states' parabolas cross 1.1 eV up, which is the classical barrier to capture without light. Any error in DD-RSH-CAM's gap passes into these energies. Stiff modes rule the phonons' mean energy, so the Huang–Rhys factor is a lower bound. This hybrid's light wasn't checked against measurement.", "No run was made at a negative charge, since the search stops where PBEsol shows no level of the defect's own for more electrons, so such a state isn't ruled out.", "The levels on the other site are only for information, and are from r²SCAN's energies in the first supercell, counted from HSE06's valence-band top. On Mg2 it costs 0.34 eV less in mid-gap, and has (+2/0) at 4.79 eV.", "The study in r²SCAN has these doubts, which the hybrid hasn't tested. A separate search, for the crystal's doping limits, found this defect lower in the first supercell, with a formation energy at the valence-band top of −5.36 eV at a charge of +2, though perhaps on another site. So a stable charge or a level may be missing or wrong here."]}, "run_times": {"this_property": ["Our DFT code, r²SCAN DFPT permittivity and Born charges with their ground state (40 atoms, 24 k-points, further k-points of its own for the field's response): 18 s on 16 vCPUs (AMD EPYC).", "Our DFT code, RPA@r²SCAN dielectric matrix at one q-point with its ground state (40 atoms, 2 k-points, 1,732 empty bands, 150 eV screening cutoff): 1.9 min on 16 vCPUs (Intel Xeon).", "Our DFT code, DD-RSH-CAM single point (40 atoms, 16 k-points): 2.8 min on 16 vCPUs (Intel Xeon).", "Our DFT code, DD-RSH-CAM's screened stand-in single point with band energies (40 atoms, 16 k-points, bands at 4 k-points): 5.3 min on 16 vCPUs (Intel Xeon).", "Our DFT code, r²SCAN single point (40 atoms, 24 k-points): 24 s on 4 vCPUs (Intel Xeon 6975P-C).", "Our DFT code, HSE06 single point with band energies (40 atoms, 16 k-points, bands at 4 k-points): 3.5 min on 16 vCPUs (AMD EPYC).", "Our DFT code, r²SCAN single point with band energies (40 atoms, 54 k-points, bands at 4 k-points): 43 s on 4 vCPUs (AMD EPYC 7R13).", "Our DFT code, r²SCAN DFPT Γ-point phonons, permittivity and Born charges with their ground state (40 atoms, 24 k-points, further k-points of its own for the field's response): 2.1 min on 16 vCPUs (AMD EPYC).", "pydefect, finite-size charge corrections, 22 runs: 2 to 3 s each on 4 vCPUs (AMD EPYC), summing to 49 s.", "Its runs, timed or not, include those on the perfect crystal, and the semilocal search for the defect's structures."]}}